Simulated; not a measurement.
{"material": "I4₁md NbAs(001) on Pm-3m CuAu₃(100)", "family": "joints between two conductors", "design": {"substrate": "CuAu3", "film": "NbAs", "fit": 1}, "method": "One abrupt interface between two stoichiometric slabs in vacuum, at 0 K, with the film strained to the substrate. Indices are on the axes of each space group's standard setting. Each crystal was relaxed beforehand in r²SCAN+rVV10 in VASP. The learned potential PET-MAD ranked its faces and endings, and with D3 chose the arrangement, and but for magnetic metals and some other magnets set the film's thinning and inner displacements and each slab's far face, which DFT holds as they are. On earlier builds of our DFT code (PAW, 480 eV, dipole correction), r²SCAN+rVV10 first relaxed up to 6 Å on each side of the interface, and the same atoms of each slab alone, for up to three pairs of endings. The reported pair is the one that then had the highest work of separation less the cost of its two cuts, which is the potential's less what the bare slabs gain in DFT. The (001) of NbAs is cut with its metal outermost. Wherever its bare slab's outer plane isn't yet wholly of As, the method starts that slab again with its outer bilayer slid and turned over, so that each Nb lies over an atom of As in the next bilayer, and each As over one of Nb. The film is then joined to the substrate again. PET-MAD, with D3, tries 48 placings of the two relaxed slabs as rigid bodies, and r²SCAN+rVV10 relaxes the best. That cell ends 0.09 J/m² below the first, so it's reported, and its positions from the learned potential are that placing's. In the reported joined cell, NbAs's outer plane is wholly of As. The other bare slab is the search's own, and may not be its lowest.", "check_against_measurements": {"summary": "The works were compared with published values for 30 pairs. The 6 pairs of solid elements, whose values rest on estimated surface energies, were 0.27 J/m² off (root mean square), but the 24 of a metal on a carbide, nitride or boride, mostly measured as liquid drops and then raised by 28% (the median by which the solid metals' calculated surface energies exceed their liquids' measured surface tensions), were 1.3 J/m² too high on average, and their differences hardly beat predicting none (1.15 against 1.26 J/m²). The work functions of 41 faces, nearly all of elements, were 0.31 eV off, and 0.11 eV too low on average. Works between other compounds, and the distance, are unchecked. About a fifth of the library was added after this comparison: most of its magnets, ordered alloys and semimetals, every crystal of over 24 atoms, and those with Pr, Nd or a noble gas.", "properties": {"work of separation": {"bar": "missed, with an error in a change of 1.18 J/m², against a bar of 0.45 and 1.44 for predicting no change", "least_change_taken_as_resolved": "1.45 J/m²"}, "contact potential": {"bar": "missed, with an error in a change of 0.41 eV, against a bar of 0.30 and 0.82 for predicting no change", "least_change_taken_as_resolved": "0.45 eV"}}}, "warnings": ["Nothing tests how far the two crystals would react in time, or whether this interface could be grown. Other faces, endings or oxygen contents can give very different values."], "caution": "Some of these results are doubtful; see the notes after them.", "substrate": {"formula": "CuAu3", "space_group": "Pm-3m", "lattice_lengths_A": [3.999, 3.999, 3.999], "face": "(100)", "cells_in_the_ending": 1, "outer_planes_before_relaxing": "CuAu, Au₂ at 2.0 Å", "on_the_relaxed_bare_face": "each element's outermost atom lies at a depth of 0.0 Å for Au and 0.2 Å for Cu", "bare_work_function_eV": 4.98}, "film": {"formula": "NbAs", "space_group": "I4_1md", "lattice_lengths_A": [3.454, 3.454, 11.718], "face": "(001)", "cells_in_the_ending": 1, "outer_planes_before_relaxing": "Nb, As at 1.0 Å, Nb at 2.9 Å", "on_the_relaxed_bare_face": "each element's outermost atom lies at a depth of 0.0 Å for As and 0.9 Å for Nb", "note": "The lattice lengths are the unstrained crystal's, and the bare levels the strained film's.", "bare_work_function_eV": 4.53}, "fit": "5 cells of NbAs(001) on 4 of CuAu₃(100), with [120] along [010], in 64.0 Å² and 88 atoms; the film is strained by +3.6% and +3.6% in the plane and −2.8% along its normal", "values": {"work_of_separation_J_per_m2": 1.77, "shortest_distance_across_A": null, "contact_potential_eV": -0.45}, "standard_errors": {}, "definitions": {"work_of_separation_J_per_m2": "The energy to part the interface into two relaxed slabs, with the film still strained.", "shortest_distance_across_A": "The shortest distance between an atom of the substrate and one of the film.", "contact_potential_eV": "The film's work function less the substrate's, on the bare faces that join."}, "search": ["the learned potential PET-MAD, with D3's dispersion, relaxed 32 placings of 2 pairs of endings, and has a work of separation of 3.29 J/m² for the first joined cell, against its own bare slabs", "CuAu₃ ends, before relaxing and in one cell of its face, in CuAu, Au₂ at 2.0 Å", "NbAs ends, before relaxing and in one cell of its face, in Nb, As at 1.0 Å, Nb at 2.9 Å"], "other_endings": ["ranked 0.11 J/m² behind, before the first pair was started again, was the pair with CuAu₃ ending in Au₂, CuAu at 2.0 Å", "only the first pair of endings was started again, so the others' values aren't given"], "bonding": null, "structure": {"cell_A": [[7.998, 0.0, 0.0], [0.0, 7.998, 0.0], [0.0, 0.0, 34.56]], "symbols": "Au Au Cu Au Au Au Cu Au Au Au Cu Au Au Au Cu Au Au Au Cu Au Au Au Cu Au Au Au Cu Au Au Au Cu Au Au Au Cu Au Au Au Cu Au Au Au Cu Au Au Au Cu Au As Nb As Nb As Nb As Nb As Nb As Nb As Nb As Nb As Nb As Nb As Nb As Nb As Nb As Nb As Nb As Nb As Nb As Nb As Nb As Nb", "substrate_atoms": 48, "positions_from_the_learned_potential_A": [[0.0, 2.0, 6.57], [2.0, 7.99, 6.57], [8.0, 0.0, 8.51], [2.0, 2.0, 8.55], [0.0, 2.0, 10.54], [2.0, 8.0, 10.54], [0.0, 0.0, 12.55], [2.0, 2.0, 12.54], [0.0, 2.0, 14.55], [2.0, 8.0, 14.55], [0.0, 0.0, 16.38], [2.0, 2.0, 16.58], [0.0, 6.0, 6.57], [2.0, 4.0, 6.57], [8.0, 4.0, 8.51], [2.0, 6.0, 8.55], [0.0, 6.0, 10.54], [2.0, 4.0, 10.54], [0.0, 4.0, 12.55], [2.0, 6.0, 12.54], [0.0, 6.0, 14.55], [2.0, 4.0, 14.55], [0.0, 4.0, 16.38], [2.0, 6.0, 16.58], [4.0, 2.0, 6.57], [6.0, 7.99, 6.57], [4.0, 0.0, 8.51], [6.0, 2.0, 8.55], [4.0, 2.0, 10.54], [6.0, 8.0, 10.54], [4.0, 0.0, 12.55], [6.0, 2.0, 12.54], [4.0, 2.0, 14.55], [6.0, 8.0, 14.55], [4.0, 0.0, 16.38], [6.0, 2.0, 16.58], [4.0, 6.0, 6.57], [6.0, 4.0, 6.57], [4.0, 4.0, 8.51], [6.0, 6.0, 8.55], [4.0, 6.0, 10.54], [6.0, 4.0, 10.54], [4.0, 4.0, 12.55], [6.0, 6.0, 12.54], [4.0, 6.0, 14.55], [6.0, 4.0, 14.55], [4.0, 4.0, 16.38], [6.0, 6.0, 16.58], [5.62, 4.78, 27.99], [6.42, 7.19, 27.1], [7.22, 5.59, 25.13], [4.82, 6.39, 24.21], [6.42, 7.19, 22.3], [5.62, 4.79, 21.44], [7.21, 1.59, 18.7], [6.41, 7.19, 19.61], [7.22, 1.58, 27.99], [0.02, 3.99, 27.1], [0.82, 2.39, 25.13], [6.42, 3.19, 24.21], [0.02, 3.99, 22.3], [7.22, 1.59, 21.45], [4.01, 7.99, 18.7], [3.21, 5.59, 19.61], [2.42, 3.18, 27.99], [3.22, 5.59, 27.1], [4.02, 3.99, 25.13], [1.62, 4.79, 24.21], [3.22, 5.59, 22.3], [2.42, 3.19, 21.45], [0.81, 6.39, 18.7], [4.81, 2.39, 19.61], [4.02, 7.98, 27.99], [4.82, 2.39, 27.1], [5.62, 0.79, 25.13], [3.22, 1.59, 24.21], [4.82, 2.39, 22.3], [4.02, 7.99, 21.44], [5.61, 4.79, 18.7], [1.61, 0.79, 19.61], [0.82, 6.38, 27.99], [1.62, 0.79, 27.1], [2.42, 7.18, 25.13], [0.02, 7.99, 24.21], [1.62, 0.79, 22.3], [0.82, 6.39, 21.45], [2.41, 3.19, 18.7], [0.01, 3.99, 19.61]], "relaxed_positions_A": [[0.0, 2.0, 6.57], [2.0, 7.99, 6.57], [8.0, 0.0, 8.51], [2.0, 2.0, 8.55], [0.0, 2.0, 10.54], [2.0, 8.0, 10.54], [-0.0, 0.0, 12.55], [2.0, 1.99, 12.55], [-0.03, 2.0, 14.57], [1.95, 7.97, 14.55], [-0.02, 0.01, 16.78], [1.9, 1.81, 16.61], [0.0, 6.0, 6.57], [2.0, 4.0, 6.57], [8.0, 4.0, 8.51], [2.0, 6.0, 8.55], [0.0, 6.0, 10.54], [2.0, 4.0, 10.54], [-0.0, 4.0, 12.57], [2.0, 6.01, 12.55], [0.01, 6.0, 14.57], [1.99, 3.98, 14.56], [-0.01, 4.0, 16.42], [2.15, 5.9, 16.61], [4.0, 2.0, 6.57], [6.0, 7.99, 6.57], [4.0, 0.0, 8.51], [6.0, 2.0, 8.55], [4.0, 2.0, 10.54], [6.0, 8.0, 10.54], [3.99, 0.0, 12.6], [5.99, 1.99, 12.54], [3.97, 2.05, 14.55], [6.03, 8.02, 14.55], [3.99, 0.0, 16.32], [5.81, 2.11, 16.6], [4.0, 6.0, 6.57], [6.0, 4.0, 6.57], [4.0, 4.0, 8.51], [6.0, 6.0, 8.55], [4.0, 6.0, 10.54], [6.0, 4.0, 10.54], [4.0, 4.0, 12.54], [5.99, 6.01, 12.55], [4.01, 5.95, 14.55], [5.99, 4.03, 14.55], [3.96, 3.98, 16.82], [6.06, 6.18, 16.61], [5.73, 4.78, 27.91], [6.53, 7.18, 27.02], [7.33, 5.58, 25.05], [4.93, 6.38, 24.12], [6.52, 7.18, 22.21], [5.75, 4.79, 21.35], [7.18, 1.59, 18.65], [6.3, 7.18, 19.51], [7.33, 1.58, 27.91], [0.13, 3.98, 27.02], [0.93, 2.38, 25.05], [6.53, 3.18, 24.12], [0.12, 3.98, 22.2], [7.36, 1.56, 21.36], [3.95, 7.98, 18.68], [3.11, 5.61, 19.5], [2.53, 3.18, 27.91], [3.33, 5.58, 27.02], [4.13, 3.98, 25.05], [1.73, 4.78, 24.12], [3.32, 5.57, 22.21], [2.56, 3.17, 21.36], [0.71, 6.38, 18.63], [4.73, 2.38, 19.51], [4.13, 7.98, 27.91], [4.93, 2.38, 27.02], [5.73, 0.78, 25.05], [3.33, 1.59, 24.12], [4.92, 2.38, 22.21], [4.15, 7.97, 21.37], [5.55, 4.75, 18.63], [1.52, 0.79, 19.5], [0.93, 6.38, 27.91], [1.73, 0.78, 27.02], [2.53, 7.18, 25.05], [0.13, 7.98, 24.12], [1.72, 0.77, 22.21], [0.97, 6.38, 21.35], [2.35, 3.21, 18.66], [-0.09, 4.0, 19.5]], "largest_force_eV_per_A": 0.051}, "notes_on_the_results": {"warnings": ["The joined cell has rearranged, moving an atom of Nb in NbAs by 2.0 Å, and another search could end elsewhere.", "Alone, the slab of NbAs has rearranged, moving an atom of Nb by 2.1 Å, much as in the joined cell. Its bare levels are that slab's, and the work is measured against it.", "The new slab is one more start, and not a search of the face's reconstructions, and the second joined cell is one more placing. A lower joined cell would have a higher work, and could have another line-up and dipole. The comparison with measurements had each search's own bare slabs and joined cell, so it doesn't test a work that is found this way.", "The pairs of endings were ranked before this one was started again, and another could come first if it were too. The standard errors don't allow for that, or for a tie between endings.", "The two joined cells are within 0.15 J/m² of each other, so either may form."], "why_null": "Values of shortest_distance_across_A and bonding that aren't known to be sound are left out."}, "run_times": ["structure search with the learned potential PET-MAD and D3 (88 atoms): 109 s on 16 vCPUs (Intel Xeon).", "r²SCAN+rVV10 relaxation of a slab in our DFT code, 5 runs (40 to 88 atoms): 22 to 261 s each on 16 vCPUs (Intel Xeon).", "r²SCAN+rVV10 single point of a slab in our DFT code, 5 runs (40 to 88 atoms): 22 to 311 s each on 16 vCPUs (AMD EPYC, Intel Xeon).", "r²SCAN+rVV10 single point of a slab in our DFT code, 2 runs (88 atoms): 114 to 273 s each on 16 vCPUs (AMD EPYC, Intel Xeon).", "r²SCAN+rVV10 single point of a slab in our DFT code, 3 runs (40 to 48 atoms): 42 to 98 s each on 8 vCPUs (AMD EPYC, Intel Xeon).", "r²SCAN+rVV10 relaxation of a slab in our DFT code, 2 runs (40 to 88 atoms): 92 to 283 s each on 8 vCPUs (AMD EPYC, Intel Xeon).", "search of a film's placings with the learned potential PET-MAD and D3 (88 atoms): 72 s on 16 vCPUs (AMD EPYC)."]}